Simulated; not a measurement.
{"formula": "Ba4O3", "space_group": "P-43m", "property": "point defect", "of": {"defect": "S on O's site"}, "method": {"name": "r²SCAN+rVV10 supercell at one k-point, searched from several starting structures in PBEsol, relaxed in VASP, given its energies by single points in our DFT code, corrected for its size, and set against HSE06's band edges", "program": "VASP 6.6.1 for the supercells' structures, with our DFT code for their energies, our DFT code for the band edges and the permittivity, and pydefect 0.10.1 for the correction", "known_error": "This sort of defect wasn't checked systematically, but donors' levels deeper than 0.1 eV were 0.4 eV from measured ones on average, and anion vacancies' 0.6 eV; formation energies were 0.5 eV off for Schottky and Frenkel pairs, nearly all in halides, and a like calculation of neutral oxygen vacancies was 0.8 eV off. All those tests but the oxygen vacancies' had VASP's energies for the supercells, and not our DFT code's. The cells weren't relaxed again in our DFT code, which would usually change the energies only slightly."}, "notes": ["Charges from +2 to −2 were calculated, in a supercell of 56 atoms whose images lie 12.1 Å apart. There, at one mean-value k-point, away from Γ, VASP relaxed 15 defect structures with PBEsol, and then, with r²SCAN+rVV10, the best at each charge that the defect held. A relaxation stops, often at its first step in the second functional, once it is predicted to gain under 4 meV more in the first or 8 meV in the second, and that gain is counted. One that runs out of steps may have up to 50 meV left. The size correction (after Kumagai and Oba) uses a static permittivity of 18.0, from our DFT code's perturbation theory with r²SCAN. That functional gives this crystal a direct gap of only 0.55 eV, so the permittivity is a rough one, from a coarse k-mesh that avoids the points of high symmetry."], "caution": "Some of these results are doubtful; see the notes after them.", "values": {"host_band_gap_eV": 0.45, "stable_charges": [0], "transition_levels": [], "formation_energy_with_fermi_level_at_valence_band_top_eV": {"0": 0.78, "-1": 1.4, "-2": 2.4}, "formation_energy_with_fermi_level_in_mid_gap_eV": 0.78, "growth_for_these_energies": {"favours_the_defect": "most", "chemical_potentials_from_elements_at_0_K_eV": {"S": -4.9, "O": -5.66}, "in_equilibrium_with": ["the phases into which the crystal would decompose, in its place", "solid BaO from the Materials Project", "solid BaS from the Materials Project"]}}, "structure": {"cell": {"a": 6.029}, "sites": [["Ba", "4e", 0.2673, 0.2673, 0.2673], ["O", "3c", 0, 0.5, 0.5]], "relaxed_in": "r²SCAN+rVV10", "starting_structure": "a calculated one from the Alexandria database"}, "ground_state": {"method": "r²SCAN+rVV10", "program": "our DFT code", "energy_above_hull_meV_per_atom": 123, "magnetic_order": "none"}, "notes_on_the_results": {"notes": ["Aligned by the mean electrostatic potential, HSE06's valence-band top lies 0.08 eV below r²SCAN+rVV10's, and its conduction-band bottom 0.03 eV above r²SCAN+rVV10's, whose gap is 0.35 eV with the supercell's settings. Unless it is said below, a deep level stays put while those edges move, so its depth changes by that edge's shift.", "The formation energies and levels are from single points in our DFT code with r²SCAN+rVV10, at the same k-point, on the structures that VASP relaxed: the perfect cell's and the defect's at charges of 0, −1 and −2. The elements' energies are our DFT code's too, as the chemical potentials are. The structures, the spins and the orbitals that decide which states count are VASP's. So are r²SCAN's own gap and band edges above.", "The defect is neutral at every Fermi level, with no level in the gap. No negative state was found to be stable in the gap (though the crossing (0/−1) lies only 0.16 eV inside the conduction band).", "At a charge of 0, it has 4 Ba at 2.95 Å, where O had 4 Ba at 2.56 Å.", "At a charge of −2 it or the atoms near it can rearrange, but the best such structure that was found misses being stable by 0.71 eV where it comes nearest: it has 4 Ba at 2.94 to 3.11 Å, where O had 4 Ba at 2.56 Å, and lies 0.6 Å off the site.", "These energies put the crystal 123 meV per atom above its competing phases of other formulas, so it is taken as level with them, which narrows the chemical potentials' range or fixes them.", "O₂ is taken as no richer than at 1000 K and 1 bar, and all else is at 0 K. No growth is in equilibrium with so unstable a crystal. Its own atoms' chemical potentials are on average 0.12 eV higher than those that are used, and one element's may be many times that, which would shift the formation energies, but not the levels. The supercell's shape and volume were held, and the strain around this S reaches its images, so the formation energies may be too high or too low.", "At a charge of −1, where it isn't stable, the last carriers may be the band's own, which only so small a cell holds near the defect. An electron that might trap itself beside it wasn't sought. Only the nearest neighbours are listed, so longer bonds may be left out.", "The remaining notes are on the crystal's structure and ground state.", "Another structure of this formula, one from Alexandria in space group R-3m, lies 79 meV per atom below the crystal.", "In r²SCAN+rVV10, a gap as narrow as this crystal's is often half the real one, or less."]}, "run_times": {"this_property": ["Our DFT code, r²SCAN single point, 2 runs (7 atoms): 7 s (54 k-points) and 9 s (256 k-points) on 4 vCPUs (AMD EPYC).", "Our DFT code, r²SCAN single point with band energies, 3 runs (7 atoms, 5×5×5 k-mesh): from 8 s (bands at 10 k-points) to 16 s (bands at 28 k-points) on 4 vCPUs (AMD EPYC), summing to 38 s.", "Our DFT code, HSE06 single point with band energies (7 atoms, 5×5×5 k-mesh, bands at 3 k-points): 62 s on 16 vCPUs (Intel Xeon).", "Our DFT code, r²SCAN single point with band energies (7 atoms, 5×5×5 k-mesh, bands at 4 k-points): 5 s on 4 vCPUs (Intel Xeon).", "Our DFT code, r²SCAN DFPT permittivity and Born charges with their ground state (7 atoms, 54 k-points): 60 s on 4 vCPUs (Intel Xeon).", "Our DFT code, r²SCAN DFPT Γ-point phonons with their ground state (7 atoms, 54 k-points): 5.2 min on 4 vCPUs (Intel Xeon).", "pydefect, finite-size charge corrections, 14 runs: 2 to 3 s each on 4 vCPUs, summing to 37 s.", "Our DFT code, r²SCAN+rVV10 single point, 4 runs (56 atoms, 1 k-point): from 36 s (charged cell) to 4.2 min (spin-polarised, charged cell) on 4 vCPUs (Intel Xeon), summing to 6.1 min.", "Our DFT code, r²SCAN+rVV10 single point with band energies (7 atoms, 5×5×5 k-mesh, bands at 4 k-points): 7 s on 4 vCPUs (Intel Xeon).", "Its runs, timed or not, include those on the perfect crystal, and any on an element, but not those behind its hull of competing phases."]}}